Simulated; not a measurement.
{"step": "SiBr3I* → SiBr3* + I*", "face": "hexagonal MoSi₂(10-11)", "about": "Part of a network of reactions for the thermal atomic layer deposition of MoSi2 on itself. The slab was cut from the crystal at rev-vdW-DF2's lattice (a = 4.612, c = 6.600 Å), and is 6.8 Å thick, with its lowest 45% of atoms held and Si outermost. In rev-vdW-DF2 it had the lowest surface energy, by only 0.7%, of 24 endings of 6 low-index faces that aren't polar, each in its smallest cell, at chemical potentials midway between those of the film's equilibria with its two neighbouring solids. In rev-vdW-DF2's tests of this slab with Cl, CO and an adatom, a finer k-mesh than the energies' moved an energy of adsorption by up to 0.02 eV (1.5%), a wider cell (where the site was the same) by 0.02 eV (1.3%), and more held layers by 0.03 eV (2.0%), where the percentages are of those energies' mean size. The solid MoSi2 of a cycle's reactions is the usual form, against which this one's static energy is +0.028 eV an atom in rev-vdW-DF2. The film is taken to be this form of the crystal, though it may grow in another, or be amorphous.", "method": "Plane-wave PAW DFT in our DFT code. rev-vdW-DF2 made the structures and vibrations, from starts that learned potentials proposed, and r²SCAN+rVV10, optB88-vdW and RPBE are single points on those structures. optB88-vdW is close kin to rev-vdW-DF2, so their agreement shows little, and RPBE has no dispersion, so it binds large fragments too weakly. A star marks what is adsorbed. Each fragment is alone in its cell on a clean face, where a film that grows is crowded and rough. Energies are electronic, with no zero-point energy unless they say so. The slab is Mo18Si42, with its lowest 27 atoms held, in a cell of 1.07 nm² by 25 Å, with a dipole correction. Its k-mesh is 2×2 shifted for structures and 3×3 for energies, which are extrapolated from a Gaussian smearing of 0.2 eV. Each energy had a search for lower electronic states. rev-vdW-DF2's also tested for a magnet, and the other methods have spin only where it found one. Wavenumbers are with the slab held still, so by the reduced mass the stretch of a bond to one of its atoms is too low, by up to about half where that atom is much the lighter. Reactants and products are each at their lowest found, and apart, from runs that aren't among those timed here. For a metal complex that any cycle doses, a whole silane, H2, O2, O3 and N2O, that is only among the forms in which it lands from the gas. Free molecules and solids were relaxed in rev-vdW-DF2 too, in cells and meshes of their own, and each method has one cutoff for them and the slab. Atoms count as bonded within 1.22 times the sum of their covalent radii plus 0.1 Å, and hollows of different stacking aren't told apart.", "search": "The learned potential PET-MAD began 18 scans and 40 guesses with the bonds half made, and refined the lowest, which it also tried at 24 other places. Another learned potential climbed from 32 copies of the lowest tops. DFT tried 1 of the lowest paths, and a lower one may exist. Moves between sites and conformers are taken to be faster than the step. One calculator jumped between all these structures, which is the likely cause of any warning on its trajectory's energy.", "known_errors": ["Against 15 barriers of small molecules on Ru, Rh, Ir and NiAl, derived from measurements (three are those of functionals that match molecular beams, one of them RPBE), the mean absolute error was 0.41 eV (46% of the mean size) in rev-vdW-DF2, 0.50 (55%) in r²SCAN+rVV10, 0.35 (39%) in optB88-vdW and 0.16 (18%) in RPBE. On average rev-vdW-DF2 put the 7 from the gas 0.56 eV (77%) too low, the 5 splittings on the surface 0.29 eV (31%) too low and the 3 recombinations 0.28 eV (22%) too high. In rev-vdW-DF2, 29 differences between them of over 0.2 eV (0.87 on average) were 58% off, and 86% had the right sign. So rev-vdW-DF2 missed our pass mark (0.2 eV and 25%, with differences under 50% off and 85% right in sign). RPBE met it. Trends between faces are barely tested. No measured case had a halogen, a precursor or a large ligand, or was on Mo or a silicide.", "A random 162 steps were searched again on PET-MAD alone, about three times as hard and from another seed. In rev-vdW-DF2 its top was over 0.1 eV lower (about 14% of a typical barrier) in 24, and that much higher in 11. Only 10 of the lower ones were converged saddles that lead to the products, and those were at most 0.5 eV lower.", "As a test of the program alone, VASP made r²SCAN+rVV10 single points on the same structures for 1099 steps of smaller fragments without spin. Its barriers differed from our DFT code's by a mean 0.004 eV (0.6% of their mean size), and by at most 0.03."], "outcome": "The top is a saddle that was converged on DFT's forces, with a negative curvature along its mode. DFT relaxations from its two sides gave the structures before and after it. Those could stop at 0.05 eV/Å, so either may be a shelf and no true minimum.", "top_above_the_reactants_eV": {"rev-vdW-DF2": 0.21, "r²SCAN+rVV10": 0.3, "optB88-vdW": 0.25, "RPBE": 0.47, "range": "0.26 eV, 85% of their mean size (0.09 eV without RPBE)"}, "top_above_the_free_molecule_eV": {"rev-vdW-DF2": -0.4, "r²SCAN+rVV10": -0.32, "optB88-vdW": -0.49, "RPBE": 0.76, "range": "1.25 eV, 254% of their mean size (0.17 eV without RPBE)", "signs": "differ, but only by RPBE's"}, "reaction_energy_eV": {"rev-vdW-DF2": -1.22, "r²SCAN+rVV10": -1.38, "optB88-vdW": -1.15, "RPBE": -0.5, "range": "0.88 eV, 83% of their mean size (0.23 eV without RPBE)", "signs": "agree"}, "rates": {"about": "By transition-state theory, at kT/h over the highest in free energy of the top and the two sides, with no tunnelling, diffusion or count of equivalent paths. Where two fragments meet, a constant is per site, and is to be multiplied by both coverages. The adsorbate's atoms vibrate harmonically on a rigid slab, with imaginary modes and those under 50 cm⁻¹ raised to that, which understates the entropy of what is loosely bound.", "°C": [200, 300, 400], "forward": {"rev-vdW-DF2_zero_point_change_to_the_top_eV": -0.02, "rev-vdW-DF2_prefactor_over_the_top_at_300_°C_per_s": "4.2e+12", "log10_rate_constant_per_s": {"rev-vdW-DF2": [10.6, 11.0, 11.2], "r²SCAN+rVV10": [9.6, 10.1, 10.5], "optB88-vdW": [10.2, 10.6, 10.9], "RPBE": [7.9, 8.7, 9.3], "range": [2.7, 2.3, 1.9], "range_without_RPBE": [1.0, 0.9, 0.7]}}, "backward": {"rev-vdW-DF2_zero_point_change_to_the_top_eV": -0.01, "rev-vdW-DF2_prefactor_over_the_top_at_300_°C_per_s": "6.8e+12", "log10_rate_constant_per_s": {"rev-vdW-DF2": [-2.4, 0.3, 2.2], "r²SCAN+rVV10": [-5.0, -1.9, 0.3], "optB88-vdW": [-1.9, 0.6, 2.5], "RPBE": [2.6, 4.4, 5.7], "range": [7.6, 6.3, 5.4], "range_without_RPBE": [3.1, 2.5, 2.2]}}, "from_the_gas": {"about": "Of an ideal gas that is trapped at every collision, and then either leaves or takes this step, on 15 sites a nm².", "collisions_per_site_and_s_at_10_Pa": [4100.0, 3700.0, 3400.0], "log10_chance_per_collision": {"rev-vdW-DF2": [-0.9, -1.5, -1.8], "r²SCAN+rVV10": [-1.8, -2.2, -2.4], "optB88-vdW": [-0.3, -0.8, -1.2], "RPBE": [-13.2, -11.6, -10.5], "range": [12.9, 10.8, 9.3], "range_without_RPBE": [1.5, 1.4, 1.2]}}}, "in_rev-vdW-DF2": {"apart": {"SiBr3I*": "no bond to the slab", "SiBr3*": "Si to 1 Si; Br to 1 Mo and 1 Si", "I*": "I to 1 Mo and 1 Si"}, "along_the_path": {"before": {"eV_against_the_top_on_the_structures_mesh": 0.0, "parting_Si2–I5_Å": 2.72, "bonded": "I to 1 Mo and 1 Si"}, "top": {"eV_against_the_top_on_the_structures_mesh": 0.0, "parting_Si2–I5_Å": 2.77, "bonded": "I to 1 Mo and 1 Si"}, "after": {"eV_against_the_top_on_the_structures_mesh": -1.14, "parting_Si2–I5_Å": 3.97, "bonded": "Si to 1 Si; I to 1 Mo and 1 Si"}}, "at_the_top": {"bonds_to_the_slab_Å": {"I5–Si(s)": [2.81], "I5–Mo(s)": [2.95]}, "own_bonds_Å": {"Br1–Si2": 2.28, "Si2–Br3": 2.25, "Si2–Br4": 2.25, "Si2–I5": 2.77}, "bader_charge_e": -0.31, "bader_charges_e": {"Br1": -0.6, "Si2": 1.73, "Br3": -0.61, "Br4": -0.61, "I5": -0.21}, "work_function_eV": {"clean": 5.07, "with_it": 5.26}, "d_band_centre_of_the_bonded_atoms_when_clean_eV": -0.1, "largest_move_of_a_slab_atom_Å": 0.77, "wavenumbers_cm-1": "12i 18 21 31 40 46 62 76 84 101 104 150 331 404 414", "structure_Å": "Br1 0.00 0.00 2.37; Si2 -2.07 0.47 3.21; Br3 -2.12 2.65 3.76; Br4 -2.28 -0.69 5.12; I5 -4.05 -0.69 1.66; Mo(s) -3.45 -0.09 -1.16; Si(s) -6.23 -1.70 0.21"}}, "notes": ["SiBr3I* is taken as it lands from the gas, with no full bond from its Si to the slab. A form with one may be much lower, and may be the one in which it lands on another face.", "In RPBE the reactant lies above the free molecule at this structure, so that method's rates here mean little."], "doubts": ["Some of these results are doubtful; see the notes after them."], "notes_on_the_results": {"doubts": ["SiBr3* moves an atom of the slab by 1.1 Å, so it doesn't simply lie on the face as that was cut.", "I* moves an atom of the slab by 0.85 Å, so it doesn't simply lie on the face as that was cut.", "The top moves an atom of the slab by 0.77 Å, so it doesn't simply lie on the face as that was cut."]}, "run_times": ["a search for a fragment's poses with the learned potential PET-MAD (65 atoms): 310 s on 16 vCPUs (AMD EPYC).", "a search for a step's saddles with the learned potential PET-MAD (65 atoms): 731 s on 16 vCPUs (AMD EPYC).", "rev-vdW-DF2 search for a saddle and its ends in our DFT code, with the learned potential PET-MAD choosing the steps (65 atoms): 682 s on 16 vCPUs (Intel Xeon).", "rev-vdW-DF2 relaxation of a slab in our DFT code (60 atoms): 35 s on 16 vCPUs (Intel Xeon).", "rev-vdW-DF2 single point on a slab in our DFT code, with a search for lower electronic states, 3 runs (60 to 65 atoms): 21 to 263 s each on 16 vCPUs (AMD EPYC, Intel Xeon).", "r²SCAN+rVV10 single point on a slab in our DFT code, with a search for lower electronic states, 2 runs (60 to 65 atoms): 83 to 94 s each on 16 vCPUs (AMD EPYC, Intel Xeon).", "optB88-vdW single point on a slab in our DFT code, with a search for lower electronic states, 2 runs (60 to 65 atoms): 30 to 38 s each on 16 vCPUs (AMD EPYC, Intel Xeon).", "RPBE single point on a slab in our DFT code, with a search for lower electronic states, 2 runs (60 to 65 atoms): 33 to 51 s each on 16 vCPUs (Intel Xeon).", "searches for saddles and their ends with a learned potential, and not DFT (65 atoms): 27 s on one shared H100.", "rev-vdW-DF2 force constants of an adsorbate by finite differences in our DFT code (65 atoms): 458 s on 16 vCPUs (AMD EPYC)."]}